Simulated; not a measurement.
{"layers_of": "CH3O", "formula": "CH3O", "series": "Only the coverage changes.", "face": "Al₃Ti(110)", "about": "Part of a network of reactions for the thermal atomic layer deposition of Al3Ti on itself. The slab was cut from the crystal at rev-vdW-DF2's lattice (a = 3.833, c = 8.610 Å), and is 8.1 Å thick, with its lowest 57% of atoms held and Al outermost. In rev-vdW-DF2 it had the lowest surface energy of 23 endings of 9 low-index faces that aren't polar, each in its smallest cell, at chemical potentials midway between those of the film's equilibria with its two neighbouring solids. In rev-vdW-DF2's tests of this slab with Cl, CO and an adatom, a finer k-mesh than the energies' moved an energy of adsorption by up to 0.03 eV (1.9%), a wider cell (where the site was the same) by 0.007 eV (0.5%), and more held layers by 0.07 eV (4.5%), where the percentages are of those energies' mean size.", "method": "Plane-wave PAW DFT in our DFT code. rev-vdW-DF2 made the structures and vibrations, from starts that learned potentials proposed, and r²SCAN+rVV10, optB88-vdW and RPBE are single points on those structures. optB88-vdW is close kin to rev-vdW-DF2, so their agreement shows little. RPBE has no dispersion, so it binds large fragments too weakly, to the slab and to each other. A star marks what is adsorbed. Energies are electronic, with no zero-point energy unless they say so. PET-MAD ran with D3 dispersion. The slab is Al66Ti18, with its lowest 48 atoms held, in a cell of 1.40 nm² by 25 Å, with a dipole correction. Its k-mesh is 2×2 shifted for structures and 3×3 shifted for energies, which are extrapolated from a Gaussian smearing of 0.2 eV. Each energy had a search for lower electronic states. rev-vdW-DF2's also tested for a magnet, and the other methods have spin only where it found one. Each layer is the lowest that was found with every copy whole and touching the slab, and with no atom of the slab over about 1.8 Å from its site. It has to repeat with the cell, so an order that doesn't fit is missed. Copies may not come within bonding distance, of about 1.25 single bonds, except by metal, Si or B atoms, or as bare P. Nothing here tests a layer against breaking up, or against a compound of the film.", "known_errors": ["Against 9 binding energies of H, O and small molecules on Ru, Rh and Ir, derived from measurements, the mean absolute error was 0.33 eV (29% of the mean size) in rev-vdW-DF2, 0.49 (43%) in r²SCAN+rVV10, 0.33 (29%) in optB88-vdW and 0.29 (25%) in RPBE. In rev-vdW-DF2, all of them were too strong. RPBE's error is mostly that of NH₃ and two alkanes, which it binds too weakly or not at all. In rev-vdW-DF2, 7 differences between them of over 0.2 eV (0.61 on average) were 25% off, and 100% had the right sign. So rev-vdW-DF2 missed our pass mark (0.2 eV and 25%, with differences under 50% off and 85% right in sign). Trends between faces are barely tested. No measured case had a halogen, a precursor or a large ligand, or was on Mo or a compound.", "Against the 7 densest layers seen in vacuum on Ru and Rh, the mean absolute error was 0.10 of a layer (17% of the mean size) in rev-vdW-DF2, 0.14 (23%) in r²SCAN+rVV10, 0.10 (17%) in optB88-vdW and 0.08 (14%) in RPBE. Ours end where one more molecule binds by under 30 kT, partly at assumed temperatures, and Cl's and Br's were 56% and 31% too dense in rev-vdW-DF2, though slow sticking may limit the measured ones. Against 2 measured falls of binding with coverage on Ru, the mean absolute error was 0.18 eV (41% of the mean size) in rev-vdW-DF2, 0.15 (34%) in r²SCAN+rVV10, 0.18 (40%) in optB88-vdW and 0.07 (16%) in RPBE. So rev-vdW-DF2 met our pass mark (20% in the layers, and 0.2 eV and 50% in the falls). No measured case was of a large ligand, or on Mo or a compound.", "For 42 random fragments and faces, a search twice as long from another seed differed by 0.010 eV a copy on average over 216 counts (4% of their mean change with coverage), and 0.24 at worst, where no atom of the slab had moved by over 0.8 Å. Where one had, it was 0.037 eV a copy on average over 69 counts (11% of their mean change with coverage), and 0.23 at worst.", "In 54 random cases with no spin in the narrower cells, VASP's r²SCAN+rVV10 gave the changes in a copy's mean energy with coverage within 0.011 eV of this program's on average (2.4% of their mean size), and 0.05 eV at worst."], "search": "At each count the learned potential PET-MAD began 48 to 96 relaxations, of ordered and random arrangements and of changes to the lowest. Another learned potential also ranked the lowest, with short anneals. DFT relaxed up to 4 of each count, and a lower one may exist.", "reaction": "CH4(g) + H2O(g) → CH3O* + 1.5 H2(g)", "how_to_read": "A further copy's energy is the mean for those added since the row before. Structures have z from the clean slab's highest atom, and leave out H. Distances between copies leave out H. Only the last listed copy vibrates, with everything else still, and it needn't be a typical one.", "clean_face_in_rev-vdW-DF2": {"sides_Å": [[10.84, 0.0], [-2.71, 12.91]], "repeats_of_its_smallest_cell": 6, "work_function_eV": 4.3, "highest_atoms_Å": "Ti 2.71 0.00 -1.28; Ti 8.13 0.00 -1.28; Ti 5.42 4.30 -1.28; Ti 0.00 4.30 -1.28; Ti 2.71 8.61 -1.28; Ti 8.13 8.61 -1.28; Al 5.42 0.00 -1.10; Al 0.00 0.00 -1.10; Al 8.13 4.30 -1.10; Al 2.71 4.30 -1.10; Al 5.42 8.61 -1.10; Al 0.00 8.61 -1.10; Al 4.06 2.15 0.00; Al 9.49 2.15 0.00; Al 6.78 6.46 0.00; Al 1.36 6.46 0.00; Al 4.07 10.76 0.00; Al -1.36 10.76 0.00; Al 6.78 2.15 0.00; Al 1.35 2.15 0.00; Al -1.36 6.46 0.00; Al 4.07 6.46 0.00; Al 6.78 10.76 0.00; Al 1.36 10.76 0.00"}, "layers": [{"copies": 1, "per_nm²": 0.7, "each_further_copy_eV": {"rev-vdW-DF2": -0.27, "r²SCAN+rVV10": -0.23, "optB88-vdW": -0.4, "RPBE": 0.37, "range": "0.77 eV, 243% of their mean size (0.17 eV without RPBE)", "signs": "differ, but only by RPBE's"}, "in_rev-vdW-DF2": {"copies_by_their_bonds": {"O to 2 Al": 1}, "bonds_to_the_slab_Å": {"O–Al": "1.90"}, "mean_bader_charge_e": -0.97, "work_function_eV": 4.0, "largest_move_of_a_slab_atom_Å": 0.11, "the_last_copy's_wavenumbers_cm-1": "74 82 137 203 328 376 949 1124 1145 1412 1435 1437 2919 2998 3029", "structure_Å": "C 2.71 11.71 2.50; O 2.71 10.87 1.32"}}, {"copies": 4, "per_nm²": 2.9, "each_further_copy_eV": {"rev-vdW-DF2": -0.38, "r²SCAN+rVV10": -0.37, "optB88-vdW": -0.52, "RPBE": 0.4, "range": "0.92 eV, 220% of their mean size (0.15 eV without RPBE)", "signs": "differ, but only by RPBE's"}, "mean_of_all_copies_eV": {"rev-vdW-DF2": -0.35, "r²SCAN+rVV10": -0.33, "optB88-vdW": -0.49, "RPBE": 0.39}, "in_rev-vdW-DF2": {"copies_by_their_bonds": {"O to 2 Al": 4}, "bonds_to_the_slab_Å": {"O–Al": "1.87"}, "to_the_nearest_other_copy_Å": "2.77", "mean_bader_charge_e": -0.96, "work_function_eV": 3.44, "largest_move_of_a_slab_atom_Å": 0.13, "the_last_copy's_wavenumbers_cm-1": "73 105 154 204 347 464 967 1125 1148 1410 1432 1435 2907 2981 3013", "structure_Å": "C 5.42 7.70 2.45; O 5.42 6.74 1.38; C 0.00 7.70 2.45; O 0.00 6.74 1.38; C 2.71 5.22 2.46; O 2.71 6.18 1.38; C 8.14 5.22 2.46; O 8.13 6.18 1.38"}}, {"copies": 6, "per_nm²": 4.3, "each_further_copy_eV": {"rev-vdW-DF2": -0.21, "r²SCAN+rVV10": -0.16, "optB88-vdW": -0.36, "RPBE": 0.51, "range": "0.87 eV, 281% of their mean size (0.20 eV without RPBE)", "signs": "differ, but only by RPBE's"}, "mean_of_all_copies_eV": {"rev-vdW-DF2": -0.3, "r²SCAN+rVV10": -0.28, "optB88-vdW": -0.45, "RPBE": 0.43}, "in_rev-vdW-DF2": {"copies_by_their_bonds": {"O to 2 Al": 6}, "bonds_to_the_slab_Å": {"O–Al": "1.87 to 1.92"}, "to_the_nearest_other_copy_Å": "2.76 to 2.95", "mean_bader_charge_e": -0.97, "work_function_eV": 3.02, "largest_move_of_a_slab_atom_Å": 0.23, "the_last_copy's_wavenumbers_cm-1": "84 150 171 201 320 378 943 1118 1146 1409 1434 1437 2905 2981 3000", "structure_Å": "C 5.42 7.72 2.48; O 5.42 6.76 1.40; C 7.85 1.41 2.56; O 8.05 1.98 1.25; C 0.00 7.67 2.46; O 0.00 6.72 1.37; C 2.70 5.22 2.45; O 2.71 6.19 1.39; C 8.15 5.24 2.46; O 8.13 6.20 1.39; C 0.31 0.97 2.48; O 0.15 1.97 1.45"}}, {"copies": 8, "per_nm²": 5.7, "each_further_copy_eV": {"rev-vdW-DF2": -0.11, "r²SCAN+rVV10": -0.16, "optB88-vdW": -0.27, "RPBE": 0.83, "range": "1.10 eV, 321% of their mean size (0.16 eV without RPBE)", "signs": "differ, but only by RPBE's"}, "mean_of_all_copies_eV": {"rev-vdW-DF2": -0.26, "r²SCAN+rVV10": -0.25, "optB88-vdW": -0.4, "RPBE": 0.53}, "in_rev-vdW-DF2": {"copies_by_their_bonds": {"O to 2 Al": 8}, "bonds_to_the_slab_Å": {"O–Al": "1.88 to 1.89"}, "to_the_nearest_other_copy_Å": "2.73 to 2.75", "mean_bader_charge_e": -0.96, "work_function_eV": 2.8, "largest_move_of_a_slab_atom_Å": 0.14, "the_last_copy's_wavenumbers_cm-1": "106 148 174 213 339 459 979 1131 1147 1411 1434 1447 2925 2997 3016", "structure_Å": "C 5.42 3.33 2.45; O 5.42 2.36 1.38; C 0.00 3.33 2.45; O 0.00 2.37 1.38; C 5.42 9.40 2.42; O 5.42 10.42 1.41; C 0.00 9.40 2.42; O 0.00 10.42 1.41; C 2.70 11.77 2.55; O 2.71 10.91 1.40; C 8.12 11.76 2.56; O 8.13 10.91 1.40; C 8.12 1.18 2.52; O 8.13 2.06 1.38; C 2.70 1.18 2.52; O 2.71 2.06 1.38"}}, {"copies": 10, "per_nm²": 7.1, "each_further_copy_eV": {"rev-vdW-DF2": -0.13, "r²SCAN+rVV10": -0.06, "optB88-vdW": -0.28, "RPBE": 0.65, "range": "0.93 eV, 332% of their mean size (0.22 eV without RPBE)", "signs": "differ, but only by RPBE's"}, "mean_of_all_copies_eV": {"rev-vdW-DF2": -0.23, "r²SCAN+rVV10": -0.21, "optB88-vdW": -0.38, "RPBE": 0.55}, "in_rev-vdW-DF2": {"copies_by_their_bonds": {"O to 2 Al": 10}, "bonds_to_the_slab_Å": {"O–Al": "1.89 to 1.92"}, "to_the_nearest_other_copy_Å": "2.71 to 2.83", "mean_bader_charge_e": -0.97, "work_function_eV": 2.57, "largest_move_of_a_slab_atom_Å": 0.15, "the_last_copy's_wavenumbers_cm-1": "94 164 191 217 316 403 962 1129 1143 1407 1432 1447 2912 2982 2995", "structure_Å": "C 2.57 11.59 2.59; O 2.61 10.79 1.39; C 5.45 3.15 2.49; O 5.42 2.14 1.48; C 0.00 7.83 2.42; O 0.00 6.77 1.44; C 8.15 1.04 2.42; O 8.13 2.05 1.39; C -0.02 3.27 2.42; O 0.00 2.26 1.39; C 2.69 1.16 2.50; O 2.71 2.17 1.48; C 5.42 9.40 2.43; O 5.42 10.45 1.44; C 8.00 5.64 2.59; O 8.03 6.44 1.39; C 2.85 5.63 2.59; O 2.81 6.43 1.39; C 8.27 11.59 2.58; O 8.23 10.79 1.39"}}, {"copies": 12, "per_nm²": 8.6, "mean_of_all_copies_eV": {"rev-vdW-DF2": -0.21, "r²SCAN+rVV10": -0.19, "optB88-vdW": -0.37, "RPBE": 0.63}, "in_rev-vdW-DF2": {"copies_by_their_bonds": {"O to 2 Al": 12}, "bonds_to_the_slab_Å": {"O–Al": "1.86 to 1.97"}, "to_the_nearest_other_copy_Å": "2.71 to 2.87", "mean_bader_charge_e": -0.95, "work_function_eV": 2.21, "largest_move_of_a_slab_atom_Å": 1.37, "the_last_copy's_wavenumbers_cm-1": "182 219 254 290 321 431 995 1129 1144 1408 1442 1458 2916 2974 2992", "structure_Å": "C 8.08 7.91 2.01; O 8.07 7.05 0.84; C 2.70 5.03 2.28; O 2.74 6.15 1.39; C 7.93 4.72 3.12; O 7.03 4.65 2.02; C 5.23 10.16 2.77; O 5.35 10.77 1.49; C 2.18 10.99 2.77; O 2.48 10.70 1.40; C 5.10 2.45 3.22; O 5.35 2.33 1.82; C 0.32 7.65 2.52; O 0.05 6.71 1.47; C -2.58 11.70 2.64; O -2.65 10.92 1.44; C 7.94 1.03 2.26; O 8.07 2.11 1.32; C -0.03 2.80 2.57; O -0.02 2.03 1.36; C 2.76 0.81 2.14; O 2.75 1.90 1.21; C 5.13 6.80 3.03; O 5.37 6.87 1.62"}}, {"copies": 14, "per_nm²": 10.0, "mean_of_all_copies_eV": {"rev-vdW-DF2": -0.18, "r²SCAN+rVV10": -0.17, "optB88-vdW": -0.35, "RPBE": 0.73}, "in_rev-vdW-DF2": {"copies_by_their_bonds": {"O to 2 Al": 14}, "bonds_to_the_slab_Å": {"O–Al": "1.85 to 2.01"}, "to_the_nearest_other_copy_Å": "2.68 to 2.84", "mean_bader_charge_e": -0.94, "work_function_eV": 2.08, "largest_move_of_a_slab_atom_Å": 1.23, "the_last_copy's_wavenumbers_cm-1": "144 210 240 279 343 449 1021 1148 1156 1422 1440 1451 2905 2975 2995", "structure_Å": "C 0.17 1.48 2.84; O 0.05 1.97 1.51; C 5.34 1.03 2.51; O 5.43 2.00 1.46; C 5.73 5.11 1.94; O 5.51 6.31 1.17; C 0.02 5.08 2.01; O 0.05 5.96 0.86; C 2.96 6.46 3.04; O 2.78 6.27 1.64; C 8.27 6.40 3.16; O 8.25 6.55 1.73; C 2.81 10.71 3.17; O 2.75 10.73 1.74; C 8.39 10.80 2.98; O 8.16 10.99 1.59; C 8.10 2.66 2.86; O 8.14 2.33 1.48; C 2.88 3.19 2.55; O 2.76 2.27 1.46; C 0.11 12.14 1.70; O -0.02 10.81 1.19; C 5.56 12.16 1.97; O 5.45 11.23 0.88; C 5.46 8.77 2.92; O 6.51 8.79 1.97; C 0.15 8.49 3.03; O 1.09 8.42 1.97"}}, {"copies": 15, "per_nm²": 10.7, "mean_of_all_copies_eV": {"rev-vdW-DF2": -0.09, "r²SCAN+rVV10": -0.08, "optB88-vdW": -0.27, "RPBE": 0.85}, "in_rev-vdW-DF2": {"copies_by_their_bonds": {"O to 2 Al": 14, "O to 1 Al and 1 Ti": 1}, "bonds_to_the_slab_Å": {"O–Al": "1.85 to 2.06", "O–Ti": "2.02"}, "to_the_nearest_other_copy_Å": "2.54 to 2.91", "mean_bader_charge_e": -0.93, "work_function_eV": 1.98, "largest_move_of_a_slab_atom_Å": 1.73, "the_last_copy_is_bonded": "O to 2 Al", "the_last_copy's_wavenumbers_cm-1": "205 234 263 298 357 443 992 1147 1176 1431 1455 1475 2975 3033 3069", "structure_Å": "C 2.67 2.59 2.90; O 2.70 2.29 1.51; C 3.21 11.45 2.84; O 2.92 11.49 1.44; C 5.32 5.04 1.93; O 5.37 5.92 0.78; C 0.06 12.15 2.07; O 0.10 11.24 0.95; C 5.87 12.10 1.82; O 5.56 10.85 1.18; C -0.14 1.36 2.81; O -0.02 1.72 1.44; C 8.13 6.19 3.14; O 8.14 6.24 1.71; C 2.73 6.13 3.22; O 2.71 6.50 1.84; C 1.72 9.10 3.73; O 1.81 9.17 2.31; C 0.32 4.71 1.75; O -0.26 5.21 0.54; C 8.27 10.70 3.17; O 8.26 10.64 1.74; C 5.40 8.43 2.91; O 6.45 8.35 1.95; C -0.83 8.38 2.58; O -0.15 7.45 1.74; C 5.59 1.70 2.82; O 5.46 2.03 1.44; C 8.27 3.25 2.40; O 8.18 2.20 1.44"}}, {"copies": 18, "per_nm²": 12.9, "mean_of_all_copies_eV": {"rev-vdW-DF2": 0.11, "r²SCAN+rVV10": 0.12, "optB88-vdW": -0.07, "RPBE": 1.11}, "in_rev-vdW-DF2": {"copies_by_their_bonds": {"O to 2 Al": 6, "O to 1 Al": 6, "O to 2 Al and 1 Ti": 6}, "bonds_to_the_slab_Å": {"O–Al": "1.80 to 1.94", "O–Ti": "2.43"}, "to_the_nearest_other_copy_Å": "2.70 to 2.82", "mean_bader_charge_e": -0.91, "work_function_eV": 2.52, "largest_move_of_a_slab_atom_Å": 1.17, "the_last_copy_is_bonded": "O to 2 Al", "the_last_copy's_wavenumbers_cm-1": "225 292 308 327 342 469 1000 1126 1152 1429 1450 1454 2986 3052 3151", "structure_Å": "C 5.90 10.78 2.91; O 5.58 10.78 1.51; C 3.26 12.15 3.71; O 3.24 12.17 2.32; C 0.55 7.84 3.71; O 0.53 7.86 2.32; C 5.97 7.84 3.71; O 5.95 7.86 2.32; C 5.88 5.04 1.83; O 5.61 5.80 0.62; C 0.46 5.04 1.83; O 0.19 5.80 0.62; C 8.59 0.74 1.83; O 8.32 1.50 0.62; C 3.17 0.74 1.83; O 2.90 1.50 0.62; C 8.59 9.35 1.83; O 8.32 10.10 0.62; C 5.90 2.17 2.91; O 5.58 2.17 1.51; C 3.26 3.54 3.71; O 3.24 3.56 2.32; C -2.16 12.15 3.71; O -2.18 12.17 2.32; C 8.61 6.47 2.91; O 8.29 6.47 1.51; C 0.48 2.17 2.91; O 0.16 2.17 1.51; C 8.68 3.54 3.71; O 8.66 3.56 2.32; C 3.17 9.35 1.83; O 2.90 10.11 0.62; C 3.19 6.47 2.91; O 2.87 6.47 1.52; C 0.48 10.78 2.91; O 0.16 10.78 1.51"}}, {"copies": 19, "per_nm²": 13.6, "mean_of_all_copies_eV": {"rev-vdW-DF2": 0.41, "r²SCAN+rVV10": 0.43, "optB88-vdW": 0.23, "RPBE": 1.44}, "in_rev-vdW-DF2": {"copies_by_their_bonds": {"O to 2 Al": 8, "O to 1 Al": 6, "O to 2 Al and 1 Ti": 4, "C to 1 Ti; H to 1 Ti; O to 1 Al and 1 Ti": 1}, "bonds_to_the_slab_Å": {"C–Ti": "2.53", "H–Ti": "1.99", "O–Al": "1.75 to 2.09", "O–Ti": "2.23 to 2.52"}, "to_the_nearest_other_copy_Å": "2.53 to 2.77", "work_function_eV": 2.64, "largest_move_of_a_slab_atom_Å": 1.68, "the_last_copy_is_bonded": "O to 1 Al", "the_last_copy's_wavenumbers_cm-1": "128 191 198 241 275 409 1119 1143 1162 1438 1444 1448 2817 2848 2867", "structure_Å": "C 0.61 8.71 2.89; O -0.30 8.60 1.79; C 2.16 5.92 3.21; O 2.40 6.45 1.90; C 8.11 4.83 1.30; O 7.25 5.13 0.18; C -0.49 3.05 2.45; O -0.15 2.69 1.08; C 5.50 6.38 2.93; O 5.42 6.79 1.54; C -1.64 10.69 3.91; O -1.84 10.68 2.52; C 7.43 2.10 3.11; O 7.66 2.14 1.72; C 3.54 8.58 4.06; O 3.82 8.56 2.66; C 2.40 3.76 1.73; O 2.58 2.78 0.72; C 5.31 3.86 1.68; O 5.31 3.01 0.51; C 6.11 10.21 3.29; O 5.79 10.11 1.89; C 1.02 1.01 3.87; O 1.51 1.18 2.58; C 0.59 11.75 1.98; O 0.10 11.21 0.70; C 3.12 11.70 4.05; O 3.19 11.02 2.85; C 7.26 12.68 1.65; O 7.03 12.08 0.35; C 4.09 1.43 3.67; O 4.52 1.36 2.34; C 4.46 12.61 1.22; O 4.31 11.53 0.36; C 7.90 7.85 2.50; O 8.25 7.40 1.18; C -1.00 6.02 4.10; O -0.67 6.08 2.76"}}], "denser_layers": "The search stopped once further copies bound over 3.5 eV more weakly than a lone one on PET-MAD. ", "lower_structures": ["In rev-vdW-DF2, with 15 in the cell, a start in which one of the slab's atoms left its site ended 0.27 eV a cell lower, so that layer is at best metastable.", "In rev-vdW-DF2, with 19 in the cell, a start in which one of the slab's atoms left its site ended 0.48 eV a cell lower, so that layer is at best metastable."], "whether_the_methods_agree_on_further_copies": {"margin_eV": 0.05, "on_each_member's_sign": {"agree": 0, "disagree": 5}, "on_each_pair's_order": {"agree": 6, "disagree": 1, "too_close_to_tell": 3}}, "doubts": ["Some of these results are doubtful; see the notes after them."], "notes_on_the_results": {"doubts": ["With 12, 14, 15, 18, 19 in the cell, atoms of the slab move by up to 1.7 Å, which the listed structures don't show. So those energies include a lifting of atoms or a rebuilding of the face, which wasn't searched for itself. They can lie several eV a cell above the lowest, so no further copy's energy is listed between such a row and the next."]}, "run_times": ["a search for a fragment's layers with the learned potential PET-MAD (194 atoms): 8,839 s on 16 vCPUs (AMD EPYC).", "anneals by molecular dynamics, and relaxations with a learned potential, and not DFT, 10 runs (89 to 179 atoms): 74 to 148 s each on one shared H100.", "relaxations with a learned potential, and not DFT, 10 runs (89 to 179 atoms): 2 to 6 s each on one shared H100.", "rev-vdW-DF2 relaxation of a slab in our DFT code, 42 runs (84 to 179 atoms): 22 to 446 s each on 16 vCPUs (AMD EPYC, Intel Xeon).", "rev-vdW-DF2 single point on a slab in our DFT code, with a search for lower electronic states, 12 runs (84 to 179 atoms): 16 to 440 s each on 16 vCPUs (AMD EPYC, Intel Xeon).", "r²SCAN+rVV10 single point on a slab in our DFT code, with a search for lower electronic states, 11 runs (84 to 179 atoms): 87 to 189 s each on 16 vCPUs (AMD EPYC, Intel Xeon).", "optB88-vdW single point on a slab in our DFT code, with a search for lower electronic states, 11 runs (84 to 179 atoms): 23 to 88 s each on 16 vCPUs (AMD EPYC).", "RPBE single point on a slab in our DFT code, with a search for lower electronic states, 11 runs (84 to 179 atoms): 21 to 64 s each on 16 vCPUs (AMD EPYC).", "rev-vdW-DF2 force constants of an adsorbate by finite differences in our DFT code, 10 runs (89 to 179 atoms): 376 to 622 s each on 16 vCPUs (AMD EPYC)."]}